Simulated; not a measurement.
{"case": "P in place of Ge at the interface of Al(001) on Ge(001)", "method": "The results below are calculated by density functional theory, and not measured. Each follows the name of its functional. The learned potential PET-MAD relaxed 175 starting structures. From its lowest and displacements of the best, r²SCAN in our DFT code (PAW, 500 eV, Gaussian smearing of 0.1 eV) relaxed 21 to 0.02 eV/Å on a shifted 3×3 k-mesh, and gave the listed sites' values on 5×5. The slab has a dipole correction. Its two ends are held, at the distance that PET-MAD's relaxation or else the clean cell gave, unless r²SCAN's stress across it was over 0.3 GPa and so reset that. HSE06, also in our DFT code, ran on the whole cell at r²SCAN's structures. Its value is its difference from r²SCAN on 3×3, added to r²SCAN's. Taking that on 2×2 instead moves the energies and shifts that are given by up to 0.01 eV. For 3 of HSE06's sites our DFT code warned that a state with a gap or unpaired electrons might lie lower, which wasn't pursued. Band edges are the bulk crystal's in the same functional, placed in the cell by the potential at its atoms. For the lower density, only each region's lowest site, and any undistorted rival of a distorted one, were relaxed again by r²SCAN in a wider cell, with spin where they had it and values on 3×3. The meshes leave a change of under about 0.03 eV between the densities unresolved. A site has spin only where a moment is given. Nothing has spin–orbit coupling.", "check_against_measurements": "This method failed its check against measurements: r²SCAN missed 14 segregation and partition energies at silicides and germanides by 0.46 eV (root mean square), against 0.28 eV for guessing zero, though nearly all of those rest on one study each and about half weren't at equilibrium. Its shifts at the lowest site missed 22 measured changes in the effective barrier, mostly at unknown densities of dopant, by 0.26 eV, against 0.29 eV for guessing no change, and had the right sign for only 11 of the 15 that were 0.1 eV or more. No measurement tested the segregation energy from the semiconductor's interior, which site is lowest, the barriers themselves, or any value in HSE06 or at the lower density.", "numerical_checks": "In 24 cases at contacts, r²SCAN single points in VASP came within 0.08 eV of our DFT code's for one segregation energy each and any shift, and a finer k-mesh moved those by up to 0.04 eV. A longer search found no lower site for that energy but for a form of Se in Si that only a dense sheet can take. A slab thinner by a fifth moved four dopants' energies at one contact by up to 0.07 eV from the semiconductor's interior and 0.13 eV from the metal's.", "limits": "This is one ordered interface at 0 K, with one dopant atom in each cell. It has no steps, dislocations, vacancies, clusters or second phases, which can dominate a real sample, and nothing tests whether so much of the dopant would dissolve.", "interface": "Calculated figures here are r²SCAN's, unless another method is named. Al (fcc, space group Fm-3m, with a = 3.99 Å before straining) is laid with its (001) face on Ge(001), and its [1 0 0] direction along the semiconductor's [1 1 0]. The semiconductor has r²SCAN's own lattice, and the contact is strained to fit it, by +0.5% both along that direction and across it. This orientation was picked because it fits a small cell, and needn't be the one in which a real film grows. The Ge ends in a plane of 4 Ge. The next plane has 8 Al, and the one over it 8 Al. The bonds from the semiconductor to the contact, up to 1.2 times the sum of the covalent radii, are 16 Ge–Al of 2.63 to 2.77 Å. The slab has 28 Å of the semiconductor under 16 Å of the contact. The contact's far face is held on the strained crystal's sites, and is bare. Hydrogen closes every bond of the semiconductor's far face. The learned potential PET-MAD searched over where the contact begins and how the two lie, with single atoms of Al added or removed, and r²SCAN relaxed 9 of its lowest structures. The lowest of those was taken. Short anneals with that potential then found no lower arrangement of the same atoms. The search may have missed a lower structure, and kept only abrupt ones, so any mixing or further reaction of the two crystals is left out. The structure wasn't compared with a measured one.", "definitions": "The segregation energy is that of the cell with P on the lowest site found at the interface, less that with it on the lowest found in one side's interior, both in place of Ge. It is negative where the dopant prefers the interface, which reaches from about 4.1 Å under the boundary to 3.9 Å over it. The boundary is the height at which Ge, below, meets Al. The energies in sites count from that lowest site at the interface. Every cell is neutral and has one dopant, so in an interior too the dopants form a sheet. Its carriers can pass to the other side, 1 to 2 nm away, so that reference isn't a bulk crystal's at a set Fermi level. The shift is the doped cell's barrier for electrons less the clean cell's, from the electrostatic potential at the deep atoms of each side, so that it includes any band bending in the first 1 to 2 nm. The barrier for holes changes by as much the other way. A barrier lies between the Fermi level and a band edge of bulk Ge, and is negative where the Fermi level is in that band. P was also tried in place of Al or as an interstitial, with DFT only where the potential put that near the lowest. Sites that replace different atoms are compared at the chemical potentials that the crystals Ge and Al set.", "warnings": ["Some of these results are doubtful; see the notes after them."], "dopant_density_in_1e14_per_cm2": 1.55, "segregation_energy_eV": {"from the interior of Ge": {"r2SCAN": -0.89, "HSE06": -0.94}}, "electron_barrier_shift_eV": {"r2SCAN": -0.03, "HSE06": -0.04}, "lowest_site_at_the_interface": {"relaxed_in": "r2SCAN", "place": "the first atomic layer of Ge", "sort": "in place of Ge", "height_over_the_boundary_A": -0.8, "neighbours": "2 Ge at 2.51 to 2.52 Å and 4 Al at 2.52 to 2.73 Å", "replaces_atom": 80}, "barriers_eV": {"r2SCAN": {"clean": {"for electrons": 0.16, "for holes": 0.19}, "doped": {"for electrons": 0.13, "for holes": 0.22}}, "HSE06": {"clean": {"for electrons": 0.41, "for holes": 0.34}, "doped": {"for electrons": 0.37, "for holes": 0.38}}}, "at_a_lower_density_in_r2SCAN": {"dopant_density_in_1e14_per_cm2": 0.78, "segregation_energy_eV": {"from the interior of Ge": null}, "electron_barrier_shift_eV": null, "neighbours_at_the_interface": "2 Ge at 2.48 Å and 4 Al at 2.52 to 2.80 Å"}, "over_all_sorts_of_site_in_r2SCAN": {"lowest_sort": {"at the interface": "in place of Ge", "inside Ge": "in place of Ge", "inside Al": "in place of Al"}, "segregation_energy_eV": {"from the interior of Ge": -0.89, "from the interior of Al": -0.81}, "electron_barrier_shift_eV": -0.03}, "sites": [{"relaxed_in": "r2SCAN", "place": "the interior of Ge", "sort": "in place of Ge", "height_over_the_boundary_A": -15.2, "neighbours": "4 Ge at 2.44 to 2.45 Å", "replaces_atom": 40, "counts_as_the_interface": false, "energy_eV": {"r2SCAN": 0.89, "HSE06": 0.94}, "raises_the_upper_ends_levels_against_the_lowers_by_eV": {"r2SCAN": 0.51}}, {"relaxed_in": "r2SCAN", "place": "the sixth atomic layer of Ge", "sort": "in place of Ge", "height_over_the_boundary_A": -8.2, "neighbours": "4 Ge at 2.43 to 2.45 Å", "replaces_atom": 45, "counts_as_the_interface": false, "energy_eV": {"r2SCAN": 0.71}, "raises_the_upper_ends_levels_against_the_lowers_by_eV": {"r2SCAN": 0.44}}, {"relaxed_in": "r2SCAN", "place": "the third atomic layer of Ge", "sort": "in place of Ge", "height_over_the_boundary_A": -3.9, "neighbours": "4 Ge at 2.42 to 2.46 Å", "replaces_atom": 78, "counts_as_the_interface": true, "energy_eV": {"r2SCAN": 0.39, "HSE06": 0.37}, "electron_barrier_shift_eV": {"r2SCAN": -0.21, "HSE06": -0.26}}, {"relaxed_in": "r2SCAN", "place": "the second atomic layer of Ge", "sort": "in place of Ge", "height_over_the_boundary_A": -2.5, "neighbours": "4 Ge at 2.39 to 2.56 Å", "replaces_atom": 79, "counts_as_the_interface": true, "energy_eV": {"r2SCAN": 0.25}, "electron_barrier_shift_eV": {"r2SCAN": -0.08}}, {"relaxed_in": "r2SCAN", "place": "the first atomic layer of Ge", "sort": "in place of Ge", "height_over_the_boundary_A": -0.8, "neighbours": "2 Ge at 2.51 to 2.52 Å and 4 Al at 2.52 to 2.73 Å", "replaces_atom": 80, "counts_as_the_interface": true, "energy_eV": {"r2SCAN": 0.0, "HSE06": 0.0}, "electron_barrier_shift_eV": {"r2SCAN": -0.03, "HSE06": -0.04}}, {"relaxed_in": "r2SCAN", "place": "the first atomic layer of Al", "sort": "in place of Al", "height_over_the_boundary_A": 1.4, "neighbours": "6 Al at 2.40 to 2.66 Å", "replaces_atom": 88, "moved_off_that_site_A": 0.5, "counts_as_the_interface": true, "energy_eV": {"r2SCAN": 0.2}, "electron_barrier_shift_eV": {"r2SCAN": 0.04}}, {"relaxed_in": "r2SCAN", "place": "the interior of Al", "sort": "in place of Al", "height_over_the_boundary_A": 7.2, "neighbours": "12 Al at 2.64 to 2.97 Å", "replaces_atom": 83, "counts_as_the_interface": false, "energy_eV": {"r2SCAN": 0.81}}], "change_in_an_electrons_potential_energy": {"about": "In r²SCAN, with the dopant on that lowest site: the median over the other atoms in slices of 4 Å, against the deep atoms of Ge.", "height_over_the_boundary_A": [-29, -26, -22, -18, -13, -10, -6, -2, 2, 6, 10, 14, 17], "eV": [0.0, 0.0, 0.0, 0.0, 0.0, 0.0, 0.0, -0.01, 0.02, 0.03, 0.03, 0.03, 0.02]}, "why_null": ["For the lower density's energy from Ge and the lower density's shift: the wider cell rearranged away from the dopant."], "structures": {"about": "Cartesian positions in Å, both relaxed in r²SCAN. The doped one has the lowest site at the interface, and began from PET-MAD's relaxed structure. Atoms count from 1.", "cell": [[8.0261, 0.0, 0.0], [0.0, 8.0261, 0.0], [0.0, 0.0, 60.7106]], "boundary_z": 37.21, "held_atoms": [1, 2, 8, 9, 15, 16, 22, 23, 29, 30, 31, 32, 33, 34, 35, 36, 128, 129, 133, 134, 138, 139, 143, 144, 148, 149, 153, 154, 158, 159, 163, 164], "clean": ["Ge 4.321 4.016 8.206", "Ge 3.968 6.022 9.535", "Ge 5.979 2.009 10.953", "Ge 6.029 4.016 12.371", "Ge 0.010 0.002 13.792", "Ge 0.005 2.009 15.214", "Ge 2.012 6.021 16.637", "Ge 4.321 0.003 8.206", "Ge 3.968 2.009 9.535", "Ge 5.979 6.022 10.953", "Ge 6.029 0.002 12.371", "Ge 0.010 4.015 13.792", "Ge 0.005 6.022 15.214", "Ge 2.012 2.008 16.637", "Ge 0.307 4.016 8.206", "Ge 7.981 6.022 9.535", "Ge 1.966 2.009 10.952", "Ge 2.016 4.015 12.371", "Ge 4.023 0.002 13.792", "Ge 4.018 2.009 15.214", "Ge 6.025 6.021 16.637", "Ge 0.308 0.003 8.206", "Ge 7.981 2.009 9.535", "Ge 1.966 6.022 10.952", "Ge 2.016 0.002 12.371", "Ge 4.023 4.015 13.792", "Ge 4.018 6.022 15.214", "Ge 6.025 2.008 16.637", "H 5.827 4.016 7.945", "H 3.671 4.016 6.823", "H 5.828 0.003 7.946", "H 3.671 0.003 6.823", "H 1.815 4.016 7.948", "H 7.686 4.016 6.822", "H 7.685 0.004 6.822", "H 1.815 0.003 7.946", "Ge 2.012 0.002 18.060", "Ge 4.019 4.015 19.483", "Ge 4.019 6.021 20.907", "Ge 6.026 2.008 22.330", "Ge 6.027 4.014 23.754", "Ge 0.007 0.001 25.177", "Ge 0.008 2.007 26.601", "Ge 2.014 6.020 28.024", "Ge 2.015 0.000 29.448", "Ge 4.022 4.013 30.872", "Ge 2.012 4.015 18.060", "Ge 4.019 0.001 19.483", "Ge 4.019 2.008 20.907", "Ge 6.026 6.021 22.330", "Ge 6.027 0.001 23.754", "Ge 0.007 4.014 25.177", "Ge 0.008 6.020 26.601", "Ge 2.014 2.007 28.024", "Ge 2.015 4.013 29.448", "Ge 4.021 0.000 30.872", "Ge 6.025 0.002 18.060", "Ge 0.006 4.014 19.483", "Ge 0.006 6.021 20.907", "Ge 2.013 2.008 22.330", "Ge 2.014 4.014 23.754", "Ge 4.020 0.001 25.177", "Ge 4.021 2.007 26.601", "Ge 6.027 6.020 28.024", "Ge 6.028 0.000 29.448", "Ge 0.008 4.013 30.872", "Ge 6.025 4.015 18.060", "Ge 0.006 0.001 19.483", "Ge 0.006 2.008 20.907", "Ge 2.013 6.021 22.330", "Ge 2.014 0.001 23.754", "Ge 4.020 4.014 25.177", "Ge 4.021 6.020 26.601", "Ge 6.027 2.007 28.024", "Ge 6.028 4.013 29.447", "Ge 0.009 0.000 30.872", "Ge 4.022 6.020 32.296", "Ge 6.029 2.006 33.722", "Ge 6.030 4.013 35.158", "Ge 0.011 -0.001 36.727", "Al 4.026 6.018 38.415", "Al 6.033 8.024 42.441", "Al 4.027 8.023 44.423", "Al 6.033 6.017 40.455", "Al 4.027 6.017 42.447", "Al 2.021 6.017 44.401", "Al 0.013 4.011 40.532", "Al 2.019 4.011 38.607", "Ge 4.022 2.006 32.296", "Ge 6.029 6.019 33.721", "Ge 6.030 0.000 35.158", "Ge 0.011 4.012 36.727", "Al 4.026 2.005 38.416", "Al 6.033 4.011 42.441", "Al 4.027 4.010 44.423", "Al 6.033 2.004 40.455", "Al 4.027 2.004 42.447", "Al 2.021 2.004 44.401", "Al 0.013 8.024 40.532", "Al 2.019 8.024 38.607", "Ge 0.009 6.019 32.296", "Ge 2.016 2.006 33.721", "Ge 2.017 4.013 35.158", "Ge 4.024 8.025 36.727", "Al 0.013 6.018 38.416", "Al 2.020 8.024 42.441", "Al 0.014 8.023 44.423", "Al 2.020 6.017 40.455", "Al 0.014 6.017 42.447", "Al 6.034 6.017 44.401", "Al 4.026 4.011 40.532", "Al 6.032 4.011 38.607", "Ge 0.009 2.007 32.296", "Ge 2.016 6.019 33.722", "Ge 2.017 0.000 35.158", "Ge 4.024 4.012 36.727", "Al 0.013 2.005 38.415", "Al 2.020 4.011 42.441", "Al 0.014 4.010 44.423", "Al 2.020 2.004 40.455", "Al 0.014 2.004 42.447", "Al 6.034 2.004 44.401", "Al 4.026 8.024 40.532", "Al 6.032 8.024 38.607", "Al 6.034 8.023 46.364", "Al 4.028 8.023 48.312", "Al 2.022 8.022 50.267", "Al 0.016 8.022 52.225", "Al 6.041 8.022 54.211", "Al 4.028 6.016 46.370", "Al 2.022 6.016 48.319", "Al 0.016 6.016 50.270", "Al 6.035 6.015 52.225", "Al 4.035 6.015 54.211", "Al 6.034 4.010 46.364", "Al 4.028 4.010 48.312", "Al 2.022 4.009 50.267", "Al 0.016 4.009 52.225", "Al 6.041 4.009 54.211", "Al 4.028 2.003 46.370", "Al 2.022 2.003 48.319", "Al 0.015 2.003 50.270", "Al 6.035 2.002 52.225", "Al 4.035 2.002 54.211", "Al 2.021 8.023 46.364", "Al 0.015 8.023 48.312", "Al 6.035 8.022 50.267", "Al 4.029 8.022 52.225", "Al 2.028 8.022 54.211", "Al 0.015 6.016 46.370", "Al 6.035 6.016 48.319", "Al 4.029 6.016 50.270", "Al 2.022 6.015 52.225", "Al 0.022 6.015 54.211", "Al 2.021 4.010 46.364", "Al 0.015 4.010 48.312", "Al 6.035 4.009 50.267", "Al 4.029 4.009 52.225", "Al 2.028 4.009 54.211", "Al 0.015 2.003 46.370", "Al 6.035 2.003 48.319", "Al 4.029 2.003 50.270", "Al 2.022 2.002 52.225", "Al 0.022 2.002 54.211"], "doped": ["Ge 4.321 4.016 8.291", "Ge 3.968 6.023 9.621", "Ge 5.979 2.009 11.036", "Ge 6.029 4.015 12.453", "Ge 0.009 0.002 13.873", "Ge 0.004 2.009 15.294", "Ge 2.011 6.022 16.715", "Ge 4.321 0.003 8.292", "Ge 3.968 2.009 9.620", "Ge 5.979 6.022 11.036", "Ge 6.029 0.003 12.453", "Ge 0.009 4.015 13.873", "Ge 0.004 6.022 15.294", "Ge 2.011 2.009 16.715", "Ge 0.307 4.016 8.292", "Ge 7.981 6.022 9.620", "Ge 1.966 2.009 11.036", "Ge 2.016 4.016 12.453", "Ge 4.022 0.002 13.873", "Ge 4.017 2.009 15.293", "Ge 6.023 6.022 16.715", "Ge 0.308 0.003 8.291", "Ge 7.981 2.009 9.620", "Ge 1.966 6.022 11.036", "Ge 2.016 0.003 12.453", "Ge 4.022 4.015 13.872", "Ge 4.017 6.022 15.293", "Ge 6.023 2.009 16.715", "H 5.828 4.016 8.030", "H 3.671 4.016 6.908", "H 5.828 0.003 8.031", "H 3.672 0.003 6.908", "H 1.815 4.016 8.033", "H 7.686 4.016 6.907", "H 7.685 0.004 6.907", "H 1.815 0.003 8.031", "Ge 2.011 0.002 18.136", "Ge 4.017 4.015 19.559", "Ge 4.017 6.022 20.981", "Ge 6.024 2.007 22.402", "Ge 6.024 4.015 23.822", "Ge 0.004 0.001 25.250", "Ge 0.004 2.010 26.670", "Ge 2.015 6.018 28.088", "Ge 2.014 0.000 29.505", "Ge 4.019 4.012 30.956", "Ge 2.011 4.015 18.137", "Ge 4.017 0.002 19.558", "Ge 4.017 2.008 20.981", "Ge 6.024 6.022 22.402", "Ge 6.025 0.001 23.825", "Ge 0.004 4.014 25.245", "Ge 0.004 6.017 26.670", "Ge 2.015 2.009 28.088", "Ge 2.020 4.013 29.515", "Ge 4.019 0.000 30.930", "Ge 6.023 0.002 18.136", "Ge 0.004 4.015 19.558", "Ge 0.004 6.022 20.979", "Ge 2.009 2.008 22.402", "Ge 2.009 4.014 23.822", "Ge 4.017 0.001 25.243", "Ge 4.017 2.008 26.663", "Ge 6.020 6.018 28.088", "Ge 6.022 0.000 29.505", "Ge 0.005 4.013 30.921", "Ge 6.023 4.015 18.137", "Ge 0.004 0.002 19.557", "Ge 0.004 2.008 20.979", "Ge 2.009 6.022 22.402", "Ge 2.009 0.001 23.825", "Ge 4.017 4.014 25.242", "Ge 4.017 6.020 26.663", "Ge 6.020 2.009 28.088", "Ge 6.016 4.013 29.514", "Ge 0.005 0.000 30.920", "Ge 4.019 6.035 32.370", "Ge 6.043 2.001 33.777", "Ge 6.031 4.013 35.194", "P 0.010 -0.002 36.799", "Al 4.024 6.008 38.441", "Al 6.033 8.023 42.454", "Al 4.026 8.023 44.436", "Al 6.037 6.015 40.457", "Al 4.025 6.017 42.452", "Al 2.021 6.016 44.409", "Al 0.011 4.010 40.533", "Al 2.013 4.010 38.624", "Ge 4.019 1.990 32.371", "Ge 6.043 6.026 33.777", "Ge 6.070 0.000 35.228", "Ge 0.009 4.011 36.760", "Al 4.024 2.013 38.441", "Al 6.031 4.010 42.454", "Al 4.026 4.010 44.429", "Al 6.037 2.005 40.457", "Al 4.025 2.003 42.452", "Al 2.021 2.003 44.409", "Al 0.011 8.023 40.529", "Al 2.034 8.023 38.636", "Ge 0.006 6.019 32.337", "Ge 1.996 2.001 33.777", "Ge 2.011 4.013 35.194", "Ge 4.023 8.024 36.777", "Al 0.011 6.063 38.387", "Al 2.017 8.023 42.454", "Al 0.013 8.023 44.429", "Al 2.011 6.015 40.457", "Al 0.012 6.016 42.454", "Al 6.031 6.016 44.409", "Al 4.024 4.010 40.543", "Al 6.034 4.010 38.623", "Ge 0.006 2.007 32.337", "Ge 1.996 6.026 33.777", "Ge 1.973 0.000 35.229", "Ge 4.022 4.011 36.752", "Al 0.011 1.959 38.387", "Al 2.019 4.010 42.454", "Al 0.013 4.010 44.435", "Al 2.012 2.005 40.457", "Al 0.012 2.004 42.454", "Al 6.032 2.003 44.409", "Al 4.024 8.023 40.551", "Al 6.012 8.023 38.637", "Al 6.035 8.022 46.371", "Al 4.028 8.022 48.317", "Al 2.023 8.022 50.271", "Al 0.016 8.022 52.225", "Al 6.041 8.022 54.211", "Al 4.027 6.019 46.375", "Al 2.022 6.017 48.325", "Al 0.015 6.018 50.272", "Al 6.036 6.015 52.225", "Al 4.035 6.015 54.211", "Al 6.035 4.009 46.370", "Al 4.028 4.009 48.317", "Al 2.025 4.009 50.272", "Al 0.016 4.009 52.225", "Al 6.041 4.009 54.211", "Al 4.027 1.999 46.375", "Al 2.022 2.001 48.325", "Al 0.015 2.000 50.272", "Al 6.036 2.002 52.225", "Al 4.035 2.002 54.211", "Al 2.019 8.022 46.371", "Al 0.015 8.022 48.319", "Al 6.034 8.022 50.271", "Al 4.029 8.022 52.225", "Al 2.028 8.022 54.211", "Al 0.014 6.015 46.376", "Al 6.033 6.017 48.325", "Al 4.028 6.015 50.273", "Al 2.022 6.015 52.225", "Al 0.022 6.015 54.211", "Al 2.020 4.009 46.370", "Al 0.015 4.009 48.322", "Al 6.032 4.009 50.272", "Al 4.029 4.009 52.225", "Al 2.028 4.009 54.211", "Al 0.014 2.004 46.376", "Al 6.033 2.001 48.325", "Al 4.028 2.003 50.273", "Al 2.022 2.002 52.225", "Al 0.022 2.002 54.211"]}, "notes_on_the_results": {"warnings": ["On some of the other sites r²SCAN's Fermi level reaches a band edge, which limits their shifts.", "In r²SCAN a site about halfway to the interior of Ge differs from the like site there by −0.19 eV, so that reference depends on its depth or its neighbours."]}, "run_times": ["r²SCAN relaxation in our DFT code, 24 runs (164 to 165 atoms): 214 to 533 s each on 16 vCPUs (AMD EPYC).", "search of the dopant's sites with the learned potential PET-MAD (164 atoms): 402 s on 16 vCPUs (Intel Xeon).", "r²SCAN single point in our DFT code, 22 runs (1 to 164 atoms): 5 to 474 s each on 16 vCPUs (AMD EPYC).", "HSE06 single point in our DFT code, 4 runs (164 atoms): 242 to 443 s each on 60 vCPUs (AMD EPYC, Intel Xeon).", "HSE06 single point in our DFT code, 4 runs (164 atoms): 124 to 155 s each on 32 vCPUs (AMD EPYC).", "r²SCAN relaxation in our DFT code, 6 runs (328 atoms): 268 to 583 s each on 32 vCPUs (AMD EPYC).", "r²SCAN single point in our DFT code, 3 runs (328 atoms): 477 to 574 s each on 32 vCPUs (AMD EPYC).", "r²SCAN band edges of a bulk crystal in our DFT code, 2 runs (2 atoms): 6 to 7 s each on 16 vCPUs (AMD EPYC).", "HSE06 band edges of a bulk crystal in our DFT code (2 atoms): 9 s on 16 vCPUs (AMD EPYC)."]}